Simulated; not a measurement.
{"title": "Rh dissolved in Pd₂Si", "series": ["Guests in Pd₂Si, between the sites", "Guests in Pd₂Si, on the Pd site", "Guests in Pd₂Si, on the Si site", "Rh in silicides, between the sites", "Rh in silicides, on a metal's site", "Rh in silicides, on a non-metal's site"], "method": "Plane-wave PAW DFT in our DFT code, in a neutral periodic cell of the ideal crystal, of fixed size, at 0 K, with no zero-point energy or spin–orbit coupling. The learned potential PET-OMat-S 1.0 proposed starting structures, and gives none of the values. r²SCAN relaxed them with quicker settings: a 2×2×2 k-mesh, a smearing of 0.2 eV, coarser grids, larger cores for a host's late metals, and plane waves that fade out around 390 eV. r²SCAN's energies are single points at those structures, on a 6×6×5 mesh (interpolated from a coarser one) with that cutoff at 450 eV and a search for lower electronic and magnetic states, and are extrapolated from a smearing of 0.1 eV to none. PBEsol, RPBE and optB86b-vdW gave single points on the coarse mesh, with spin only where r²SCAN has moments and with those structures stretched to each one's own lattice, and take r²SCAN's correction for the mesh. As a second code, VASP repeated r²SCAN's single points on the coarse mesh, at 600 eV and with its own PAW datasets, and takes the same correction. It's left out where its run seems to have lost the guest's moment, or didn't converge.", "definitions": "A solution energy is that of putting one guest atom in the crystal, and is positive where that costs energy. The guest comes from face-centred cubic Rh. A removed host atom goes to a reservoir at either of two limits. Each is where the host meets that pure element (face-centred cubic Pd; diamond-cubic Si) or, if that comes first, where the other element's vacancies cost nothing. Each method has its own limits, which are named as in r²SCAN. These are outer bounds, which ignore antisites, the host's other compounds and any that the guest would form. A relaxation volume is by how much the defect would swell the crystal at a fixed shape (which the bulk modulus also assumes), from the cell's pressure. The strain energy is roughly what that swelling would take off the solution energy, and hasn't been taken off. A route's highest saddle includes the making of any vacancy, and so is its activation energy in equilibrium, along its easiest direction. Routes and sites that aren't listed aren't compared, and may be lower.", "known_errors": "These solution energies haven't been checked against measurements. Interstitials' barriers in compounds haven't been checked against measurements. In compounds, activation energies were on average 51% off the measured ones, and 9 of 10 were too high. That misses our mark for the values. In tests, a final mesh 1.6 times as dense moved 9 solution energies by 0.03 eV on average (0.9% of their size, and 0.06 eV at most). Cells of twice the size moved 15 solution energies by 0.05 eV on average (1.4% of their size, and 0.19 eV at most). VASP in our DFT code's place moved 9 solution energies by 0.01 eV on average (0.3% of their size, and 0.03 eV at most).", "doubts": ["Some of these results are doubtful; see the notes after them."], "host": {"name": "Pd₂Si", "structure": "Fe₂P type", "space_group": "P-62m (189)", "r²SCAN lattice constants, Å": [6.468, 6.468, 3.505], "r²SCAN bulk modulus, GPa": 194, "supercell": "108 sites, at least 11.2 Å from their images", "formation energy, eV per atom": {"r²SCAN": -0.69, "PBEsol": -0.76, "RPBE": -0.66, "optB86b-vdW": -0.67, "r²SCAN in VASP": -0.69}, "r²SCAN mean Bader charges, e": {"Pd": -0.38, "Si": 0.77}, "r²SCAN chemical potentials, in eV from the pure elements'": {"Pd-rich": {"Pd": 0.0, "Si": -2.08}, "Si-rich": {"Pd": -1.04, "Si": 0.0}}}, "sites": {"on the Pd site": {"solution energy, eV": {"against pure Pd": {"r²SCAN": -0.2, "PBEsol": -0.05, "RPBE": -0.17, "optB86b-vdW": -0.11, "r²SCAN in VASP": -0.2}, "Pd-rich": {"r²SCAN": -0.2, "PBEsol": -0.05, "RPBE": -0.17, "optB86b-vdW": -0.11, "r²SCAN in VASP": -0.2}, "Si-rich": {"r²SCAN": -1.24, "PBEsol": -1.2, "RPBE": -1.16, "optB86b-vdW": -1.12, "r²SCAN in VASP": -1.23}}, "agreement": "r²SCAN, PBEsol, RPBE and optB86b-vdW put its value against pure Pd from -0.20 to -0.05 eV, a spread of 75% of r²SCAN's value.", "in r²SCAN": {"guest's nearest atoms' distances, Å": {"Si": [2.35, 2.35, 2.38, 2.38], "Pd": [2.86, 2.86, 2.87, 2.87, 2.87, 2.88, 2.97, 2.97]}, "guest's Bader charge, e": -0.82, "guest's Bader volume, Å³": 16.4, "guest's moment, μB": 0.0, "relaxation volume, Å³": -1.0, "those distances in the perfect crystal, Å": {"Si": [2.41, 2.41, 2.45, 2.45], "Pd": [2.82, 2.82, 2.85, 2.85, 2.85, 2.85, 2.96, 2.96]}, "guest's distance from the site, Å": 0.02, "largest move of a host atom, Å": 0.08, "strain energy of the fixed cell, eV": 0.0, "atoms around the guest (x y z from it, Å)": "Si -1.49 -1.81 0.00; Si -1.49 1.82 0.00; Si 1.65 0.00 -1.72; Si 1.65 0.00 1.72; Pd -2.24 0.01 -1.79; Pd -2.24 0.01 1.79; Pd 0.42 -2.21 1.77; Pd 0.42 -2.22 -1.77; Pd 0.43 2.22 -1.77; Pd 0.43 2.22 1.77; Pd 2.56 -1.50 0.00; Pd 2.56 1.50 0.00", "each Wyckoff site's energy over the lowest, with the quicker settings, eV": [["3f", 0.0], ["3g", 0.26]]}}, "on the Si site": {"solution energy, eV": {"against pure Si": {"r²SCAN": 2.38, "PBEsol": 3.12, "RPBE": 2.23, "optB86b-vdW": 2.68, "r²SCAN in VASP": 2.37}, "Pd-rich": {"r²SCAN": 0.3, "PBEsol": 0.83, "RPBE": 0.24, "optB86b-vdW": 0.66, "r²SCAN in VASP": 0.3}, "Si-rich": {"r²SCAN": 2.38, "PBEsol": 3.12, "RPBE": 2.23, "optB86b-vdW": 2.68, "r²SCAN in VASP": 2.37}}, "agreement": "r²SCAN, PBEsol, RPBE and optB86b-vdW put its value against pure Si from 2.23 to 3.12 eV, a spread of 37% of r²SCAN's value.", "in r²SCAN": {"guest's nearest atoms' distances, Å": {"Si": [2.45, 2.46], "Pd": [2.56, 2.56, 2.56, 2.9, 2.9, 2.91, 2.91, 2.91, 2.91]}, "guest's Bader charge, e": -0.34, "guest's Bader volume, Å³": 15.9, "guest's moment, μB": 0.0, "relaxation volume, Å³": 10.7, "those distances in the perfect crystal, Å": {"Pd": [2.41, 2.41, 2.41, 2.65, 2.65, 2.65, 2.65, 2.65, 2.65]}, "guest's distance from the site, Å": 0.01, "largest move of a host atom, Å": 1.05, "strain energy of the fixed cell, eV": 0.05, "atoms around the guest (x y z from it, Å)": "Si 0.00 -0.01 2.45; Si 0.00 -0.01 -2.46; Pd 1.64 -1.96 0.00; Pd 0.88 2.40 0.00; Pd -2.52 -0.44 0.00; Pd -1.54 1.72 -1.76; Pd -1.54 1.72 1.76; Pd -0.71 -2.20 -1.76; Pd -0.71 -2.20 1.76; Pd 2.26 0.48 -1.76; Pd 2.27 0.48 1.76", "each Wyckoff site's energy over the lowest, with the quicker settings, eV": [["2c", 0.0], ["1b", 2.09]]}}, "added, as an interstitial": {"solution energy, eV": {"r²SCAN": 0.03, "PBEsol": 0.41, "RPBE": 0.05, "optB86b-vdW": 0.26, "r²SCAN in VASP": 0.03}, "agreement": "r²SCAN, PBEsol, RPBE and optB86b-vdW put it from 0.03 to 0.41 eV.", "in r²SCAN": {"form": "The guest is on a site of Pd, 0.09 Å from its centre. Empty or shared site: Pd (2.9 Å from the guest). An atom of Pd (2.9 Å from the guest) lies off the sites, 2.36 Å from an atom of Si. An atom of Pd (3.0 Å from the guest) lies off the sites, 2.39 Å from an atom of Si.", "guest's nearest atoms' distances, Å": {"Si": [2.35, 2.39, 2.39, 2.42], "Pd": [2.87, 2.89, 2.89, 2.92, 2.93, 2.97, 2.98, 3.01]}, "guest's Bader charge, e": -0.68, "guest's Bader volume, Å³": 16.5, "guest's moment, μB": 0.0, "relaxation volume, Å³": 16.9, "atoms around the guest (x y z from it, Å)": "Si 2.26 -0.39 -0.53; Si -0.95 1.42 -1.67; Si -0.94 -2.20 -0.13; Si -0.77 1.46 1.78; Pd 0.98 -2.03 -1.78; Pd 1.63 1.61 -1.76; Pd -2.11 -0.75 1.83; Pd 0.41 -2.25 1.82; Pd -2.29 -0.71 -1.68; Pd 2.27 -0.42 1.86; Pd -0.11 2.98 -0.05; Pd -2.62 1.46 0.14; Pd 1.69 2.13 1.80; Pd -0.05 -0.04 -3.42", "strain energy of the fixed cell, eV": 0.11}}}, "compared": {"Pd-rich": {"lowest of these sites": {"r²SCAN": "Pd site", "PBEsol": "Pd site", "RPBE": "Pd site", "optB86b-vdW": "Pd site", "r²SCAN in VASP": "Pd site"}, "each route's highest saddle over the guest on its lowest site, eV": {"as an interstitial": {"r²SCAN": 2.33, "PBEsol": 2.66, "RPBE": 2.07, "optB86b-vdW": 2.41, "r²SCAN in VASP": 2.33}, "by Pd vacancies": {"r²SCAN": 2.8, "PBEsol": 3.02, "RPBE": 2.59, "optB86b-vdW": 2.84, "r²SCAN in VASP": 2.79}}, "lowest of these routes": {"r²SCAN": "as an interstitial", "PBEsol": "as an interstitial", "RPBE": "as an interstitial", "optB86b-vdW": "as an interstitial", "r²SCAN in VASP": "as an interstitial"}}, "Si-rich": {"lowest of these sites": {"r²SCAN": "Pd site", "PBEsol": "Pd site", "RPBE": "Pd site", "optB86b-vdW": "Pd site", "r²SCAN in VASP": "Pd site"}, "each route's highest saddle over the guest on its lowest site, eV": {"as an interstitial": {"r²SCAN": 3.37, "PBEsol": 3.8, "RPBE": 3.06, "optB86b-vdW": 3.42, "r²SCAN in VASP": 3.37}, "by Pd vacancies": {"r²SCAN": 1.76, "PBEsol": 1.87, "RPBE": 1.6, "optB86b-vdW": 1.83, "r²SCAN in VASP": 1.76}}, "lowest of these routes": {"r²SCAN": "by Pd vacancies", "PBEsol": "by Pd vacancies", "RPBE": "by Pd vacancies", "optB86b-vdW": "by Pd vacancies", "r²SCAN in VASP": "by Pd vacancies"}}}, "notes_on_the_results": {"doubts": ["The route as an interstitial has doubts, which its own record lists."]}, "run_times": ["r²SCAN relaxation of the perfect supercell, in our DFT code (108 atoms): 83 s on 16 vCPUs (AMD EPYC).", "r²SCAN single points at the full cutoff, on the fine mesh with a search for lower electronic states, and on the coarse mesh, in our DFT code, 8 runs (108 to 109 atoms): 27 to 45 s each on one H100.", "single points in PBEsol, RPBE, optB86b-vdW, in our DFT code, 4 runs (108 to 109 atoms): 11 to 27 s each on one H100.", "relaxations of a reference crystal or molecule in each functional, in our DFT code, 8 runs (1 to 9 atoms): 6 to 83 s each on 8 vCPUs (AMD EPYC, Intel Xeon).", "a search for single sites' forms with the learned potential PET-OMat-S 1.0, which only proposes structures, 2 runs (108 atoms): 113 to 149 s each on 4 vCPUs (AMD EPYC).", "r²SCAN relaxations of one site, in our DFT code, 2 runs (108 atoms): 441 to 3,194 s each on 8 vCPUs (AMD EPYC 9755).", "a search for forms and paths with the learned potential PET-OMat-S 1.0, which only proposes structures, 2 runs (109 atoms): 1,295 to 2,162 s each on 8 vCPUs (AMD EPYC, Intel Xeon).", "a stretch of the search for the lowest path, which is many r²SCAN relaxations and elastic bands, in our DFT code (109 atoms): 482 s on one H100."]}